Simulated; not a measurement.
{"formula": "Pd8Ge2Se", "space_group": "C2/m", "property": "electric field gradients and quadrupole couplings", "method": {"name": "r²SCAN", "program": "dft", "known_error": "In our tests on 74 crystals, 83 quadrupole couplings of various elements lay typically 10% from the measured ones, and within 25% four times in five, though small ones can be far off."}, "notes": ["The gradients are for atoms at rest. Vzz is the tensor's principal value of largest size. A coupling is the size of eQVzz/h, for the isotope's tabulated quadrupole moment Q (Stone, IAEA, INDC(NDS)-0833, 2021). A site's number counts its element's sites in the structure's order."], "caution": "Some of these results are doubtful; see the notes after them.", "values": {"sites": {"Pd1": {"Vzz_1e21_V_per_m2": null}, "Pd2": {"Vzz_1e21_V_per_m2": null}, "Pd3": {"Vzz_1e21_V_per_m2": null}, "Pd4": {"Vzz_1e21_V_per_m2": null}, "Ge": {"Vzz_1e21_V_per_m2": -1.62, "asymmetry": 0.29, "Vzz_axis": "at 23° to its shortest bond (to Pd)", "isotope": "73Ge", "quadrupole_coupling_size_MHz": 7.69, "highest_NQR_line_MHz": 1.27}, "Se": {"Vzz_1e21_V_per_m2": 2.77, "asymmetry": 0.24}}}, "structure": {"cell": {"a": 14.85, "b": 4.032, "c": 5.995, "beta": 108.54}, "sites": [["Pd", "4i", 0.0927, 0, 0.4594], ["Pd", "4i", 0.1702, 0, 0.9604], ["Pd", "4i", 0.2972, 0, 0.6914], ["Pd", "4i", 0.4697, 0, 0.2357], ["Ge", "4i", 0.3167, 0, 0.3059], ["Se", "2a", 0, 0, 0]], "relaxed_in": "r²SCAN", "starting_structure": "a calculated one from the Alexandria database"}, "ground_state": {"method": "r²SCAN", "program": "dft", "energy_above_hull_meV_per_atom": 25, "magnetic_order": "none"}, "notes_on_the_results": {"notes": ["In 10²¹ V/m², Vzz comes out as −2.9 (asymmetry 0.96) at Pd1, −1.03 (asymmetry 0.72) at Pd2, −1.12 (asymmetry 0.32) at Pd3 and +7.02 (asymmetry 0.39) at Pd4. That isn't given as a value, since it's what is left of large parts that cancel, on which our codes have disagreed.", "By Löwdin's projections, Ge's p orbital along the axis of Vzz holds 0.95 electrons, and the two across it 0.92 each on average. These counts move charge from anions to cations, so they compare only between sites with like neighbours, and to about 0.03 electron. In our tests an imbalance of under 0.2 electron followed the gradient poorly.", "At Se, a coarser mesh of k-points may change the gradient by up to a quarter, or by 0.04 × 10²¹ V/m² where it is small.", "Where the asymmetry is near 1, Vzz's sign and axis say little."]}, "run_times": {"this_property": ["r²SCAN single point with electric field gradients, 2 runs (11 atoms): 16 s (560 k-points) and 35 s (1,280 k-points) on 16 vCPUs (AMD EPYC).", "r²SCAN single point (11 atoms, 560 k-points): 25 s on 16 vCPUs (AMD EPYC).", "Together these used 20 vCPU-minutes."]}}